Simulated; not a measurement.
{"property": "core-level binding energies and their shifts (XPS)", "surface": "bare Pd(111)", "species": "Ru(EtCp)2 (bis(ethylcyclopentadienyl)ruthenium), adsorbed whole. Its Ru is bonded to 3 Pd of the surface; 3 of its C are each bonded to 1 Pd of the surface; 1 of its C is bonded to 2 Pd of the surface. Within the adsorbate 3 Ru–C bonds opened.", "series": ["Core levels after adsorption of compounds of Ru on bare Pd(111), changing the ligands", "Core levels after adsorption of Ru(EtCp)2 on the close-packed faces of bare metals, changing the metal"], "slab": "The slab was cut from the bulk crystal, with 4 atomic layers. The lowest 2 are held at the bulk's places. Here its cell has 64 Pd, Ru, 14 C and 18 H in all, on 1.05 nm², which makes 0.95 of the added species per nm².", "definition": "A binding energy is the energy that takes one electron out of that atom's core shell, with the other electrons relaxed and the nuclei held, as in the main line of an X-ray photoelectron spectrum (XPS). It counts from the Fermi level. For a shift from a gas, the clean face's work function is added. A shift is this line less the other, so that a positive one is a higher binding energy. Its initial-state part is the change in the depth of the shell's Kohn–Sham level without a hole, and its final-state part is the rest, which is negative where the hole is better screened. Satellites, multiplets and vibrations are left out.", "method": "Plane-wave PAW DFT in VASP 6.6.1, in r²SCAN, RPBE and PBEsol, all on that one structure, with a cutoff of 450 eV, real-space projectors, Gaussian smearing of 0.15 eV, a shifted 3×3 mesh, and the Coulomb kernel cut off across the vacuum. The PAW files are Pd, Ru, C and H. Each energy is the difference of two self-consistent total energies, with and without the hole (ΔSCF). The hole is spherical and has no spin, and the rest of the core is frozen. The runs have no spin. The electron goes to the Fermi level. Our own classical correction, for a charge and its mirror image with the calculated dipole, takes out the repulsion of the hole's periodic images. Charges are Bader's, from critic2, and count the hole's own. They're only a rough guide to a shift, since a hole makes its atom's basin swell, and the border between two atoms of one element moves easily. So a species' gain of Bader electrons overstates what the hole draws from the slab, most of all where its atom is bonded to the surface. A bond here is a distance within about 0.4 Å of the sum of two covalent radii.", "scale": "The calculation gives only differences, so each functional is made to match one measured line of each element, which no shift depends on: Ru 3d5/2 at 280 eV from the Fermi level in ruthenium (as given by the X-Ray Data Booklet); C 1s at 290.84 eV in CH4 gas (as given by Wang and Chong, 2025); Pd 3d5/2 at 335.08 eV from the Fermi level in palladium (as given by NIST Technical Note 1289).", "known_errors": "Our lab check was on faces of metals, clean and with atoms or small molecules. r²SCAN missed 19 measured shifts of the substrate's own top atoms by 0.07 eV on average, or 20% of their mean size (RPBE by 0.06 eV and PBEsol by 0.06 eV), and by 0.1 at most, and had the right sign in 15 of the 15 of 0.2 eV or more. It missed 34 binding energies by 0.20 eV on average, or 0.05% (RPBE by 0.26 eV and PBEsol by 0.27 eV), and by 0.7 at most. In a change of those from one species or surface to another it missed by 0.29 eV, or 23% of the changes' mean size. That met our own marks. It had no case like this one, with such a species on this sort of substrate, so these values' errors may be larger. A transition metal's own line in a compound is less sure: r²SCAN missed 6 measured shifts of Ti, Cr, Fe and Co between gases by 0.45 eV on average, or 18% (HSE06 by 0.30 eV). The scale of Ru is set in a metallic crystal, and carries over to other materials less well. On such scales r²SCAN's binding energies of gases were off from measurements by -0.1 to +0.1 eV for Sn, -1.2 to -0.3 eV for Ti, -1.1 to -0.3 eV for Cr, +0.3 to +0.4 eV for Fe and +0.2 to +0.9 eV for Co (at most 0.3%), and no other element was tested. A distance between such a line and another element's has that error too, and shifts between like compounds should be surer. On the molecules by which we chose the PAW files, r²SCAN's shifts differed on average from those of all-electron PySCF, whose whole core relaxes, by 0.34 eV for Ru (5%; 3 molecules; 0.07 eV in the final-state part alone), 0.05 eV for C (1%; 10 molecules; 0.03 eV in the final-state part alone) and 0.12 eV for Pd (in a shift of only 0.0; 2 molecules; 0.01 eV in the final-state part alone). In tests on Al, Cu or Ru, a line moved by 0.02 eV on average and 0.07 at most with the holes twice as far apart, at the same coverage (6 holes, in PBEsol); by 0.01 eV on average and 0.02 at most with a finer k-mesh (6 holes, in PBEsol); by 0.04 eV on average and 0.14 at most with a cutoff of 600 eV and exact projectors (6 holes, in r²SCAN). At the top of a tall species the holes' distance moved one by 0.11 eV. No thicker slab of a metal was tested. No shift of a surface species from a free molecule was checked against measurements, and such a one also has the error of the face's vacuum level. The lines are for this coverage, and include the field of the species in the other cells. In three PBEsol tests outside metals, a quarter of the coverage moved a line by 0.14 to 0.37 eV, or 14 to 27% of the species' change to the vacuum level. A line also depends on its structure: bonds 0.02 Å shorter moved one molecule's Hf 4f by 0.22 eV.", "doubts_on_the_structure": ["It counts as whole, but has 3 Ru–C bonds stretched by over 18%, and so has gone part of the way to a reaction."], "not_calculated": "The lines of 1 further sort of atom in or beside the species.", "substrate": {"about": "Its own lines are of a hole in a supercell of 64 atoms of the bulk crystal, at the slab's calculated lattice. The scales' crystals have lattices of their own, so even a pure metal's line can differ a little from the one that sets its scale.", "binding_energy_eV": {"Pd 3d5/2": {"r²SCAN": 335.09, "RPBE": 335.09, "PBEsol": 335.09}}, "clean_face's_work_function_eV": {"r²SCAN": 5.28, "RPBE": 5.08, "PBEsol": 5.4}, "work_function_with_the_species_in_r²SCAN_eV": 3.54}, "lines": [{"line": "Ru 3d5/2", "atom": "Ru1", "which_is": "Ru in Ru(EtCp)2, bonded to 7 C, and to 3 Pd of the surface", "atoms_like_it_with_itself": 1, "bond_lengths_ang": {"C": "2.14 to 2.35", "surface Pd": [2.5, 2.68, 2.97]}, "height_over_the_clean_face's_outermost_heavy_atom_ang": 2.2, "binding_energy_eV": {"r²SCAN": 279.8, "RPBE": 279.79, "PBEsol": 279.77}, "shifts": [{"from": "free Ru(EtCp)2's Ru bonded to 10 C", "eV": {"r²SCAN": -0.4, "RPBE": -0.5, "PBEsol": -0.26}, "initial-state_part_in_r²SCAN_eV": 2.47, "final-state_part_in_r²SCAN_eV": -2.87}], "in_r²SCAN": {"bader_charge_without_and_with_the_hole_e": [0.57, 0.23], "species'_gain_of_bader_electrons_with_the_hole": 1.09, "correction_for_the_hole's_images_already_included_eV": 0.0}}, {"line": "C 1s", "atom": "C2", "which_is": "C in Ru(EtCp)2, bonded to H and 2 C, and to 2 Pd of the surface", "atoms_like_it_with_itself": 1, "bond_lengths_ang": {"H": [1.11], "C": [1.46, 1.47], "surface Pd": [2.22, 2.45]}, "height_over_the_clean_face's_outermost_heavy_atom_ang": 1.9, "binding_energy_eV": {"r²SCAN": 284.08, "RPBE": 284.13, "PBEsol": 284.23}, "shifts": [{"from": "free Ru(EtCp)2's C bonded to H, 2 C and Ru (the one at 289.77 eV in r²SCAN, 1.43, 1.43 and 2.18 Å from its heavy neighbours)", "eV": {"r²SCAN": -0.41, "RPBE": -0.5, "PBEsol": -0.28}, "initial-state_part_in_r²SCAN_eV": 2.18, "final-state_part_in_r²SCAN_eV": -2.59}], "in_r²SCAN": {"bader_charge_without_and_with_the_hole_e": [-0.16, -1.13], "species'_gain_of_bader_electrons_with_the_hole": 0.91, "correction_for_the_hole's_images_already_included_eV": 0.0}}, {"line": "C 1s", "atom": "C3", "which_is": "C in Ru(EtCp)2, bonded to H and 2 C, and to Pd of the surface", "atoms_like_it_with_itself": 1, "bond_lengths_ang": {"H": [1.09], "C": [1.47, 1.48], "surface Pd": [2.07]}, "height_over_the_clean_face's_outermost_heavy_atom_ang": 2.1, "binding_energy_eV": {"r²SCAN": 283.84, "RPBE": 283.88, "PBEsol": 283.96}, "shifts": [{"from": "free Ru(EtCp)2's C bonded to H, 2 C and Ru (the one at 289.88 eV in r²SCAN, 1.43, 1.43 and 2.18 Å from its heavy neighbours)", "eV": {"r²SCAN": -0.75, "RPBE": -0.85, "PBEsol": -0.65}, "initial-state_part_in_r²SCAN_eV": 1.8, "final-state_part_in_r²SCAN_eV": -2.55}], "in_r²SCAN": {"bader_charge_without_and_with_the_hole_e": [-0.07, -1.11], "species'_gain_of_bader_electrons_with_the_hole": 0.94, "correction_for_the_hole's_images_already_included_eV": 0.0}}, {"line": "C 1s", "atom": "C4", "which_is": "C in Ru(EtCp)2, bonded to 3 C, and to Pd of the surface", "atoms_like_it_with_itself": 1, "bond_lengths_ang": {"C": [1.46, 1.48, 1.51], "surface Pd": [2.17]}, "height_over_the_clean_face's_outermost_heavy_atom_ang": 2.4, "binding_energy_eV": {"r²SCAN": 284.01, "RPBE": 284.03, "PBEsol": 284.17}, "shifts": [{"from": "free Ru(EtCp)2's C bonded to 3 C and Ru", "eV": {"r²SCAN": -0.67, "RPBE": -0.78, "PBEsol": -0.56}, "initial-state_part_in_r²SCAN_eV": 1.98, "final-state_part_in_r²SCAN_eV": -2.65}], "in_r²SCAN": {"bader_charge_without_and_with_the_hole_e": [-0.06, -1.09], "species'_gain_of_bader_electrons_with_the_hole": 0.97, "correction_for_the_hole's_images_already_included_eV": 0.0}}, {"line": "C 1s", "atom": "C5", "which_is": "C in Ru(EtCp)2, bonded to H, 2 C and Ru, and to Pd of the surface", "atoms_like_it_with_itself": 1, "bond_lengths_ang": {"H": [1.1], "C": [1.44, 1.44], "Ru": [2.32], "surface Pd": [2.42]}, "height_over_the_clean_face's_outermost_heavy_atom_ang": 2.5, "binding_energy_eV": {"r²SCAN": 284.34, "RPBE": 284.34, "PBEsol": 284.42}, "shifts": [{"from": "free Ru(EtCp)2's C bonded to H, 2 C and Ru (the one at 289.77 eV in r²SCAN, 1.43, 1.43 and 2.18 Å from its heavy neighbours)", "eV": {"r²SCAN": -0.15, "RPBE": -0.28, "PBEsol": -0.08}, "initial-state_part_in_r²SCAN_eV": 2.29, "final-state_part_in_r²SCAN_eV": -2.44}], "in_r²SCAN": {"bader_charge_without_and_with_the_hole_e": [-0.14, -1.21], "species'_gain_of_bader_electrons_with_the_hole": 0.81, "correction_for_the_hole's_images_already_included_eV": -0.01}}, {"line": "C 1s", "atom": "C6", "which_is": "C in Ru(EtCp)2, bonded to H, 2 C and Ru", "atoms_like_it_with_itself": 2, "bond_lengths_ang": {"H": [1.09], "C": [1.44, 1.48], "Ru": [2.14]}, "height_over_the_clean_face's_outermost_heavy_atom_ang": 3.1, "binding_energy_eV": {"r²SCAN": 283.91, "RPBE": 283.94, "PBEsol": 284.03}, "shifts": [{"from": "free Ru(EtCp)2's C bonded to H, 2 C and Ru (the one at 289.76 eV in r²SCAN, 1.43, 1.43 and 2.18 Å from its heavy neighbours)", "eV": {"r²SCAN": -0.57, "RPBE": -0.67, "PBEsol": -0.46}, "initial-state_part_in_r²SCAN_eV": 1.68, "final-state_part_in_r²SCAN_eV": -2.25}], "in_r²SCAN": {"bader_charge_without_and_with_the_hole_e": [-0.12, -1.15], "species'_gain_of_bader_electrons_with_the_hole": 0.89, "range_of_the_like_atoms'_initial-state_shifts_from_this_one_eV": [0.0, 0.12], "correction_for_the_hole's_images_already_included_eV": -0.01}}, {"line": "C 1s", "atom": "C7", "which_is": "C in Ru(EtCp)2, bonded to H, 2 C and Ru", "atoms_like_it_with_itself": 3, "bond_lengths_ang": {"H": [1.08], "C": [1.43, 1.44], "Ru": [2.17]}, "height_over_the_clean_face's_outermost_heavy_atom_ang": 3.1, "binding_energy_eV": {"r²SCAN": 284.53, "RPBE": 284.51, "PBEsol": 284.57}, "shifts": [{"from": "free Ru(EtCp)2's C bonded to H, 2 C and Ru (the mean of 3 such atoms, at 289.83 eV in r²SCAN, which lie from 289.76 to 289.87)", "eV": {"r²SCAN": -0.02, "RPBE": -0.17, "PBEsol": 0.0}, "initial-state_part_in_r²SCAN_eV": 2.15, "final-state_part_in_r²SCAN_eV": -2.17}], "in_r²SCAN": {"bader_charge_without_and_with_the_hole_e": [-0.07, -1.21], "species'_gain_of_bader_electrons_with_the_hole": 0.82, "range_of_the_like_atoms'_initial-state_shifts_from_this_one_eV": [-0.05, 0.02], "correction_for_the_hole's_images_already_included_eV": -0.01}}, {"line": "C 1s", "atom": "C8", "which_is": "C in Ru(EtCp)2, bonded to 3 C and Ru", "atoms_like_it_with_itself": 1, "bond_lengths_ang": {"C": [1.41, 1.44, 1.49], "Ru": [2.35]}, "height_over_the_clean_face's_outermost_heavy_atom_ang": 3.2, "binding_energy_eV": {"r²SCAN": 284.63, "RPBE": 284.59, "PBEsol": 284.71}, "shifts": [{"from": "free Ru(EtCp)2's C bonded to 3 C and Ru", "eV": {"r²SCAN": -0.05, "RPBE": -0.21, "PBEsol": -0.01}, "initial-state_part_in_r²SCAN_eV": 2.25, "final-state_part_in_r²SCAN_eV": -2.3}], "in_r²SCAN": {"bader_charge_without_and_with_the_hole_e": [-0.1, -1.22], "species'_gain_of_bader_electrons_with_the_hole": 0.85, "correction_for_the_hole's_images_already_included_eV": -0.01}}, {"line": "C 1s", "atom": "C9", "which_is": "C in Ru(EtCp)2, bonded to 2 H and 2 C", "atoms_like_it_with_itself": 2, "bond_lengths_ang": {"H": [1.1, 1.11], "C": [1.51, 1.52]}, "height_over_the_clean_face's_outermost_heavy_atom_ang": 2.9, "binding_energy_eV": {"r²SCAN": 284.56, "RPBE": 284.55, "PBEsol": 284.51}, "shifts": [{"from": "free Ru(EtCp)2's C bonded to 2 H and 2 C", "eV": {"r²SCAN": -0.59, "RPBE": -0.74, "PBEsol": -0.57}, "initial-state_part_in_r²SCAN_eV": 1.59, "final-state_part_in_r²SCAN_eV": -2.18}], "in_r²SCAN": {"bader_charge_without_and_with_the_hole_e": [0.06, -1.08], "species'_gain_of_bader_electrons_with_the_hole": 0.68, "range_of_the_like_atoms'_initial-state_shifts_from_this_one_eV": [0.0, 0.16], "correction_for_the_hole's_images_already_included_eV": -0.02}}, {"line": "Pd 3d5/2", "atom": "Pd10", "which_is": "surface Pd bonded to 9 Pd, and to 2 C of the species", "atoms_like_it_with_itself": 1, "bond_lengths_ang": {"Pd": "2.71 to 2.99", "species C": [2.17, 2.45]}, "height_over_the_clean_face's_outermost_heavy_atom_ang": 0.3, "binding_energy_eV": {"r²SCAN": 335.65, "RPBE": 335.58, "PBEsol": 335.55}, "shifts": [{"from": "the substrate's own line", "eV": {"r²SCAN": 0.56, "RPBE": 0.49, "PBEsol": 0.46}, "initial-state_part_in_r²SCAN_eV": 0.19, "final-state_part_in_r²SCAN_eV": 0.37}], "in_r²SCAN": {"bader_charge_without_and_with_the_hole_e": [0.09, 0.26], "correction_for_the_hole's_images_already_included_eV": 0.0}}, {"line": "Pd 3d5/2", "atom": "Pd11", "which_is": "surface Pd bonded to 9 Pd, and to C and Ru of the species", "atoms_like_it_with_itself": 1, "bond_lengths_ang": {"Pd": "2.74 to 2.84", "species C": [2.42], "species Ru": [2.97]}, "height_over_the_clean_face's_outermost_heavy_atom_ang": 0.1, "binding_energy_eV": {"r²SCAN": 335.2, "RPBE": 335.18, "PBEsol": 335.17}, "shifts": [{"from": "the substrate's own line", "eV": {"r²SCAN": 0.12, "RPBE": 0.09, "PBEsol": 0.09}, "initial-state_part_in_r²SCAN_eV": -0.1, "final-state_part_in_r²SCAN_eV": 0.22}], "in_r²SCAN": {"bader_charge_without_and_with_the_hole_e": [0.01, 0.21], "correction_for_the_hole's_images_already_included_eV": 0.0}}, {"line": "Pd 3d5/2", "atom": "Pd12", "which_is": "surface Pd bonded to 9 Pd, and to Ru of the species", "atoms_like_it_with_itself": 2, "bond_lengths_ang": {"Pd": "2.71 to 2.84", "species Ru": [2.68]}, "height_over_the_clean_face's_outermost_heavy_atom_ang": 0.1, "binding_energy_eV": {"r²SCAN": 335.14, "RPBE": 335.1, "PBEsol": 335.08}, "shifts": [{"from": "the substrate's own line", "eV": {"r²SCAN": 0.05, "RPBE": 0.01, "PBEsol": 0.0}, "initial-state_part_in_r²SCAN_eV": -0.17, "final-state_part_in_r²SCAN_eV": 0.22}], "in_r²SCAN": {"bader_charge_without_and_with_the_hole_e": [-0.1, 0.1], "range_of_the_like_atoms'_initial-state_shifts_from_this_one_eV": [0.0, 0.33], "correction_for_the_hole's_images_already_included_eV": 0.0}}, {"line": "Pd 3d5/2", "atom": "Pd13", "which_is": "surface Pd bonded to 9 Pd, and to C of the species", "atoms_like_it_with_itself": 1, "bond_lengths_ang": {"Pd": "2.76 to 2.79", "species C": [2.22]}, "height_over_the_clean_face's_outermost_heavy_atom_ang": 0.0, "binding_energy_eV": {"r²SCAN": 335.32, "RPBE": 335.26, "PBEsol": 335.24}, "shifts": [{"from": "the substrate's own line", "eV": {"r²SCAN": 0.23, "RPBE": 0.18, "PBEsol": 0.16}, "initial-state_part_in_r²SCAN_eV": -0.12, "final-state_part_in_r²SCAN_eV": 0.35}], "in_r²SCAN": {"bader_charge_without_and_with_the_hole_e": [0.01, 0.2], "correction_for_the_hole's_images_already_included_eV": 0.0}}, {"line": "Pd 3d5/2", "atom": "Pd14", "which_is": "surface Pd bonded to 9 Pd, and to C of the species", "atoms_like_it_with_itself": 1, "bond_lengths_ang": {"Pd": "2.67 to 2.89", "species C": [2.07]}, "height_over_the_clean_face's_outermost_heavy_atom_ang": 0.0, "binding_energy_eV": {"r²SCAN": 335.8, "RPBE": 335.73, "PBEsol": 335.69}, "shifts": [{"from": "the substrate's own line", "eV": {"r²SCAN": 0.72, "RPBE": 0.64, "PBEsol": 0.6}, "initial-state_part_in_r²SCAN_eV": 0.27, "final-state_part_in_r²SCAN_eV": 0.45}], "in_r²SCAN": {"bader_charge_without_and_with_the_hole_e": [0.09, 0.24], "correction_for_the_hole's_images_already_included_eV": 0.0}}], "agreement_of_the_functionals": {"shifts_whose_sign_they_agree_on": 9, "shifts_whose_sign_they_disagree_on": 0, "other_shifts_within_0.1_eV_of_zero_in_one_or_more": 5, "their_mean_span": "0.16 eV, or 42% of the shifts' mean size"}, "clean_face's_top_atoms'_binding_energies_in_r²SCAN_eV": ["Pd bonded to 9 Pd, 0.0 Å deep: 334.83", "Pd bonded to 12 Pd, 2.2 Å deep: 335.02"], "structure": {"about": "In Å, with z along the outward normal. The atoms with lines are numbered, and the rest of the species and the slab's nearest atoms follow.", "cell_ang": [[11.004, 0.0, 0.0], [-5.502, 9.529, 0.0], [0.0, 0.0, 22.0]], "atoms": ["Ru1 0.00 0.00 0.00", "C2 2.75 2.78 -0.25", "C3 1.35 3.19 -0.11", "C4 2.86 1.39 0.19", "C5 -1.74 -1.49 0.34", "C6 1.61 1.08 0.91", "C7 -1.97 -0.18 0.90", "C8 -0.58 -2.05 1.00", "C9 4.16 0.85 0.73", "Pd10 2.46 0.99 -1.91", "Pd11 -1.68 -1.29 -2.07", "Pd12 1.05 -1.32 -2.09", "Pd13 3.75 3.43 -2.13", "Pd14 0.97 3.46 -2.13", "C 4.18 -0.64 1.01", "C 0.66 2.12 0.63", "H 1.73 0.64 1.90", "H 4.99 1.12 0.05", "H 4.36 1.40 1.66", "H 3.39 -0.93 1.72", "H 5.14 -0.95 1.42", "H 4.01 -1.22 0.09", "H 3.57 3.49 -0.03", "H 1.12 4.21 0.19", "H -0.15 2.41 1.29", "C -0.06 -3.44 0.86", "C 1.43 -3.60 1.08", "C -0.14 -1.11 1.96", "C -0.99 0.03 1.93", "H -2.49 -2.09 -0.19", "H -0.62 -4.06 1.58", "H -0.34 -3.83 -0.14", "H 1.73 -3.33 2.10", "H 1.99 -2.96 0.38", "H 1.73 -4.63 0.90", "H 0.71 -1.25 2.62", "H -0.92 0.89 2.57", "H -2.78 0.48 0.64", "Pd -0.35 -3.71 -2.23", "Pd 5.19 1.05 -2.19", "Pd 3.79 -1.35 -2.16", "Pd -0.36 1.14 -2.19", "Pd 2.38 5.85 -2.21", "Pd 2.40 -3.70 -2.17", "Pd -1.76 3.48 -2.16", "Pd -0.36 5.84 -2.17", "Pd -0.36 4.24 -4.41", "Pd 2.39 -0.50 -4.36", "Pd 3.76 1.85 -4.39", "Pd 6.52 3.45 -2.18", "Pd 1.05 1.85 -4.40", "Pd 5.11 4.23 -4.42", "Pd -3.10 1.09 -2.17", "Pd -0.35 -0.51 -4.39", "Pd 2.38 4.24 -4.43", "Pd -4.47 -1.32 -2.18", "Pd 1.02 -2.89 -4.43", "Pd -3.09 -0.52 -4.40", "Pd -1.74 -2.88 -4.43"]}, "run_times": ["the ground state of a slab in VASP, in PBEsol and then RPBE and then r²SCAN (97 atoms): 2,377 s on 16 vCPUs (AMD EPYC).", "a core hole of a slab in VASP, in PBEsol and then RPBE and then r²SCAN, 14 runs (97 atoms): 1,757 to 4,288 s each on 16 vCPUs (AMD EPYC, Intel Xeon)."]}